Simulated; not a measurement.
{"formula": "Sr3CaTi4O12", "space_group": "C2", "property": "band gap under pressure", "method": {"name": "r²SCAN, from cells of slightly less and more volume with the shape and atoms relaxed, at 0 K", "program": "dft", "known_error": "In our tests of r²SCAN on nine mostly stiff crystals without moments, the gap's dE/d ln V was on average 1.0 eV from the measured one and its dE/dP 7 meV per GPa, though a soft crystal's error per GPa can be many times that."}, "notes": ["The remaining notes are on the crystal's structure and ground state.", "The gap in r²SCAN is typically 20 to 30% too narrow, by our tests."], "caution": "Some of these results are doubtful; see the notes after them.", "values": {"gap_slope_with_pressure_meV_per_GPa": null, "gap_slope_with_log_volume_eV": null, "least_direct_gap_slope_with_log_volume_eV": null, "hydrostatic_bulk_modulus_GPa": 165}, "structure": {"cell": {"a": 9.505, "b": 5.522, "c": 9.495, "beta": 109.28}, "sites": [["Sr", "2a", 0, 0, 0], ["Sr", "4c", 0.2499, 1.0025, 0.7498], ["Ca", "2b", 0, 0.4925, 0.5], ["Ti", "4c", 0.1251, 0.4971, 0.873], ["Ti", "4c", 0.1259, 0.9956, 0.3763], ["O", "2a", 0, 0.4681, 0], ["O", "2b", 0, 0.9411, 0.5], ["O", "4c", 0.0133, 0.2571, 0.7363], ["O", "4c", 0.0134, 0.7553, 0.2415], ["O", "4c", 0.2271, 0.2718, 0.5088], ["O", "4c", 0.2398, 0.761, 0.0085], ["O", "4c", 0.25, 0.5491, 0.7489]], "relaxed_in": "r²SCAN", "starting_structure": "a calculated one from the Materials Project"}, "ground_state": {"method": "r²SCAN", "program": "dft", "energy_above_hull_meV_per_atom": 10, "band_gap_eV": 2.52, "magnetic_order": "none"}, "notes_on_the_results": {"notes": ["With 2% less and more volume (steps of 0.02 in ln V), and the shape and atoms relaxed, the pressure changes by +3.64 and −2.97 GPa, which is a bulk modulus of 165 GPa. Each 1% of volume changes a by 0.30%, b by 0.37% and c by 0.32%, and the angles too.", "The r²SCAN gap changes by −3 meV when squeezed and by +79 meV when stretched. Those make no single slope, as the top of the valence bands moves to another k-point when stretched. The squeezed side alone gives a dE/d ln V of 0.13 eV and the stretched side 3.95, and neither counts as a result.", "The least direct gap is given no slope, since the cell folds the bands of a smaller one.", "Its elastic constants didn't settle whether the structure is mechanically stable, and these results are for it with its symmetry kept."]}, "run_times": {"this_property": ["r²SCAN relaxation in a fixed cell, 9 runs (20 atoms, 192 k-points): from 29 s (5 steps) to 57 s (7 steps) on 16 vCPUs (AMD EPYC), summing to 6.5 min.", "r²SCAN single point with band energies, 3 runs (20 atoms, bands at 63 k-points): from 16 s to 18 s (both of those: 48 k-points) on 16 vCPUs (AMD EPYC), summing to 51 s.", "Together these used 2.0 vCPU-hours."]}}